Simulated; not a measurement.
{"formula": "BaAg3In4", "space_group": "P4/mmm", "property": "relaxed structure and formation energy", "method": {"name": "r²SCAN", "program": "dft", "known_error": "On alloys and other crystals with few anions or none in our tests, it missed measured formation enthalpies by 0.05 eV per atom and volumes by 1.5% on average. Its competing phases and elements may have used any of our builds. Put on one zero, their energies agreed within 0.13 meV per atom in nine of ten, but about one magnetic run in fifty ended in another state."}, "notes": ["A learned potential took the relaxation's first steps, and DFT finished it. No distortion of lower symmetry was looked for, except any that an order of spins or orbitals brings, so the crystal may be unstable against one.", "The hull is built from a list of measured and predicted phases of these elements, in the same method. Most of those were relaxed by a learned potential and then loosely by DFT, which in a few left the potential's cell as it was.", "In our tests the cohesive energies of 22 transition metals missed by 0.4 eV per atom on average, and a compound carries its elements' errors in proportion.", "The states at the Fermi level are averaged over about 0.1 eV.", "A label such as Ag1 counts that element's sites, in the structure's order.", "The formation energy is relative to bcc Ba, fcc Ag and tetragonal In.", "Our list of phases has no other structure of this formula, so none was compared."], "structure": {"cell": {"a": 4.721, "c": 9.255}, "sites": [["Ba", "1a", 0, 0, 0], ["Ag", "1b", 0, 0, 0.5], ["Ag", "2h", 0.5, 0.5, 0.1496], ["In", "4i", 0, 0.5, 0.3263]], "relaxed_in": "r²SCAN", "before_relaxation": {"source": "a calculated one from the Alexandria database", "space_group": "P4/mmm", "cell": {"a": 4.757, "c": 9.393}, "sites": [["Ba", "1a", 0, 0, 0], ["Ag", "1b", 0, 0, 0.5], ["Ag", "2h", 0.5, 0.5, 0.1484], ["In", "4i", 0, 0.5, 0.326]]}}, "values": {"formation_energy_eV_per_atom": -0.261, "energy_above_hull_meV_per_atom": 62, "cohesive_energy_eV_per_atom": 2.79, "band_gap_eV": 0.0, "states_at_fermi_level_per_eV_per_atom": 0.44, "unenhanced_sommerfeld_coefficient_mJ_per_K2_per_mol_of_atoms": 1.03, "density_g_per_cm3": 7.41, "volume_Å3_per_atom": 25.79, "magnetic_order": "none", "dimensions_of_bonding": 3, "is_polar": false, "nearest_neighbours_Å": {"Ag–Ag": 2.77, "Ag–In": 2.86, "Ba–Ag": 3.61}, "neighbours": {"Ba": "8 Ag at 3.61 Å and 8 In at 3.83 Å", "Ag1": "8 In at 2.86 Å [cube]", "Ag2": "1 Ag at 2.77 Å, 4 In at 2.87 Å and 4 Ba at 3.61 Å", "In": "4 Ag (2 at 2.86 and 2 at 2.87 Å), 5 In (1 at 3.22 and 4 at 3.34 Å) and 2 Ba at 3.83 Å"}, "lowest_mixture_of_other_formulas": [{"formula": "BaIn4", "space_group": "I4/mmm", "share_of_atoms": 0.391, "formation_energy_eV_per_atom": -0.513, "structure_is_from": "the Materials Project"}, {"formula": "Ag7In", "space_group": "Fm-3m", "share_of_atoms": 0.375, "formation_energy_eV_per_atom": -0.032, "structure_is_from": "Alexandria"}, {"formula": "BaAgIn3", "space_group": "I4mm", "share_of_atoms": 0.234, "formation_energy_eV_per_atom": -0.47, "structure_is_from": "OQMD"}], "energy_above_that_mixture_meV_per_atom": 62}, "notes_on_the_results": {"notes": ["The relaxed crystal is itself among the listed phases, one from Alexandria.", "No lower state came from starting with parallel spins."]}, "run_times": {"relaxation_and_ground_state": ["The learned potential PET-MAD, first guess at the structure, which DFT may not use (8 atoms): 27 s on 4 vCPUs (AMD EPYC).", "r²SCAN single point, 5 runs (8 atoms): from 8 s (192 k-points, light settings) to 15 s (192 k-points, spin-polarised, light settings) on 4 vCPUs (AMD EPYC), summing to 58 s.", "r²SCAN relaxation (8 atoms, 192 k-points, 4 steps): 16 s on 4 vCPUs (AMD EPYC).", "r²SCAN relaxation (8 atoms, 432 k-points, 5 steps): 15 s on 16 vCPUs (AMD EPYC).", "r²SCAN single point with band energies (8 atoms, 216 k-points, bands at 121 k-points): 10 s on 16 vCPUs (AMD EPYC).", "Together these used 13 vCPU-minutes."]}}